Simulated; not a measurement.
{"formula": "Y4PtSe3", "space_group": "Cmmm", "property": "Bader charges", "method": {"name": "r²SCAN, with Bader's analysis of the density", "program": "our DFT code", "known_error": "In our tests on over 100 crystals, our DFT code's and VASP's mean charges of an element differed by 0.01 e in the median, and by about 0.3 e at most, in perchlorates, where our DFT code's match a calculation with all the electrons."}, "notes": ["Sites are numbered by element in the order of the structure's list, and are given only where an element's atoms differ by 0.05 e or more.", "A Bader charge is not an oxidation state: in a salt it's usually smaller, and in an alloy it also counts how the atoms share the space.", "Our own script averages the atoms' charges, and gives any maximum of the density on a bond between two like atoms of a non-metal or metalloid to those atoms.", "Electrons between the atoms, as in an electride, count as an atom's unless the density has a maximum there.", "The values leave out spin–orbit coupling."], "values": {"mean_charges_e": {"Y": 1.77, "Pt": -2.44, "Se": -1.55}, "charges_of_unlike_sites_e": {"Se1": -1.5, "Se2": -1.57}, "mean_basin_volumes_Å3": {"Y": 15.8, "Pt": 35.5, "Se": 32.4}}, "structure": {"cell": {"a": 8.316, "b": 11.694, "c": 4.024}, "sites": [["Y", "4g", 0.2689, 0, 0], ["Y", "4j", 0, 0.2559, 0.5], ["Pt", "2c", 0.5, 0, 0.5], ["Se", "2d", 0, 0, 0.5], ["Se", "4e", 0.25, 0.25, 0]], "relaxed_in": "r²SCAN", "starting_structure": "a calculated one from the Alexandria database"}, "ground_state": {"method": "r²SCAN", "program": "our DFT code", "energy_above_hull_meV_per_atom": 29, "magnetic_order": "none"}, "run_times": {"this_property": ["Our DFT code, r²SCAN single point with Bader charges (8 atoms, 432 k-points): 25 s on 4 vCPUs (AMD EPYC)."]}}